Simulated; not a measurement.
{"formula": "LiTl2VCl6", "space_group": "C2/m", "property": "magnetic ground state among collinear orders", "method": {"name": "r²SCAN+U+rVV10 (U = 1 eV on V)", "program": "our DFT code", "known_error": "On oxides and halides with a U in our tests, it told rightly whether a magnet has a net moment or is an antiferromagnet in 158 of 184, missed measured ordered moments by 0.3 μB on average, and gave an order to 10 of 11 that really have none. Its competing phases and elements may have used any of our builds. Put on one zero, their energies agreed within 0.13 meV per atom in nine of ten, but about one magnetic run in fifty ended in another state."}, "notes": ["The moments are spins alone, and a site's is that within a sphere whose radius is about 0.4 of its atom's shortest bond.", "The values with spin–orbit coupling rest on a further run, with no atom moved and the spins started along c. All the others leave it out.", "In our tests on five chlorides and bromides, the gap in r²SCAN with a U was up to 1.5 eV too narrow.", "With a U, an order of the d orbitals can distort a crystal far more than it really does."], "caution": "Some of these results are doubtful; see the notes after them.", "structure": {"cell": {"a": 11.866, "b": 6.82, "c": 5.924, "beta": 90.27}, "sites": [["Li", "2a", 0, 0, 0], ["Tl", "4i", 0.3318, 0, 0.7224], ["V", "2c", 0, 0, 0.5], ["Cl", "4i", 0.1633, 0, 0.2639], ["Cl", "8j", 0.0811, 0.2452, 0.7354]], "relaxed_in": "r²SCAN+U+rVV10 (U = 1 eV on V)", "starting_structure": "a calculated one, made by putting other elements into a structure from the Materials Project or the Crystallography Open Database and relaxing it with the learned potential PET-OMat"}, "values": {"magnetic_order": "antiferromagnetic", "kind_of_order_is_decided_in_this_method": true, "net_moment_μB_per_formula_unit": 0.0, "site_moments_μB": {"V": [1.73, -1.73]}, "with_spin_orbit": {"sizes_of_spin_moments_μB": {"V": 1.73}}, "without_it_on_the_same_k_points": {"sizes_of_spin_moments_μB": {"V": 1.73}}, "list_of_orders": [{"order": "the ground state's order (spins opposed in all of the V–V pairs at 5.92 Å, none at 6.82 Å and all at 6.84 Å)", "energy_meV_per_magnetic_atom": -1.9}, {"order": "spins opposed in all of the V–V pairs at 5.92 Å, all at 6.82 Å and half at 6.84 Å", "energy_meV_per_magnetic_atom": -1.7}, {"order": "spins opposed in all of the V–V pairs at 5.92 Å, none at 6.82 Å and none at 6.84 Å", "energy_meV_per_magnetic_atom": -1.0}, {"order": "spins opposed in none of the V–V pairs at 5.92 Å, none at 6.82 Å and all at 6.84 Å", "energy_meV_per_magnetic_atom": -0.8}, {"order": "parallel spins", "energy_meV_per_magnetic_atom": 0}]}, "ground_state": {"method": "r²SCAN+U+rVV10", "program": "our DFT code", "energy_above_hull_meV_per_atom": 0}, "repeats": [{"of": "relaxation and ground state", "report": ["VASP relaxed LiTl₂VCl₆ again in r²SCAN+U+rVV10, from our DFT code's structure and magnetic order, with VASP's own PAW files. Our DFT code's values are in brackets.", "It has space group C2/m (within 0.1 Å of space group P-3m1), with a = 11.866 Å (11.866 Å), b = 6.821 Å (6.820 Å), c = 5.923 Å (5.924 Å), β = 90.22° (90.27°), and no atom shifted by more than 0.008 Å within the cell.", "Formation energy: −1.510 eV per atom (−1.509).", "Volume: 23.97 Å³ per atom (23.97).", "Gap: 1.42 eV (1.49).", "Largest site moment: 1.73 μB (1.73).", "VASP's U acts within its atomic spheres, on other orbitals than our DFT code's, so the codes differ more than they would without a U. VASP's fitted energies for V and Cl were matched to our DFT code's results, so the formation energies agree partly by construction.", "The repeat ended in the magnetic order that it was started in.", "VASP can't search for the lowest filling of the d orbitals, so it was started from the one that our DFT code found, and kept that. Started from free atoms instead, it finds another filling, with a gap of about 1.4 eV, within 2 meV per atom of it."], "run_times": {"this_calculation": ["The learned potential PET-OMat, finite-difference Hessian to precondition DFT's relaxation (20 atoms): 8 s on 4 vCPUs (Intel Xeon).", "VASP, r²SCAN+U+rVV10 relaxation (20 atoms, 96 k-points, spin-polarised, 3 steps): 38 min on 32 vCPUs (Intel Xeon).", "VASP, r²SCAN+U+rVV10 single point (20 atoms, 96 k-points, spin-polarised): 21 min on 16 vCPUs (AMD EPYC).", "VASP, r²SCAN+U+rVV10 single point with band energies (20 atoms, 96 k-points, bands at 133 k-points, spin-polarised): 34 min on 32 vCPUs (Intel Xeon).", "Together these used 44 vCPU-hours."]}}], "notes_on_the_results": {"notes": ["By their coarse meshes of k-points, the list's energies can be several meV off.", "The crystal's structure is within 0.1 Å of space group P-3m1.", "The crystal's relaxation began in space group P-3m1 with 10 atoms in the primitive cell, and didn't keep that symmetry.", "Spins are opposed in all of the V–V pairs at 5.92 Å and in none at 6.82 Å.", "This is the lowest state found from seven collinear starts. The list's distances and energies, per V, are from rougher runs with fewer k-points, on the structure relaxed from parallel spins. With the full k-points, and relaxed only where that promised a gain, this state lies 1.9 meV per V below parallel spins. Relaxing this order promised next to no gain, so its structure is the one to which the parallel start relaxed. The list leaves out further states, from −0.6 up.", "The electrons with a U may settle in several states, and this is the lowest that a search found in this cell. The orbitals with a U have less symmetry than the starting structure, and the atoms were free to follow. A run that starts from free atoms' orbitals, with high parallel spins, ends instead in a metal. That lies 36 meV per atom above the lowest state that a search of the orbitals finds, with both on a starting guess that a learned potential had relaxed and DFT hadn't."]}}